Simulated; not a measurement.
{"formula": "Ho2FeC4", "space_group": "Ibam", "property": "magnetic moments under pressure", "method": {"name": "r²SCAN, from cells of slightly less and more volume with the shape and atoms relaxed, at 0 K", "program": "our DFT code", "known_error": "In our tests of r²SCAN on three strongly magnetic metals, the net moment's fall with pressure was within 12% of the measured one in two of them, but three times too small in YFe₂, and in 29 crystals whose d ln m/d ln V was 1 or more, another meta-GGA found no magnetic order in half, and typically differed by a factor of two in the rest; none of those tests used our PAW files with 4f in the core."}, "notes": ["The remaining notes are on the crystal's structure and ground state.", "Ho is calculated as trivalent, with its 4f electrons held in the core, so their moment and levels are left out. Its PAW file is pslibrary's, regenerated with an added f projector that was set by agreement with VASP."], "caution": "The crystal's structure or ground state is in some doubt; see the notes after the results.", "structure": {"cell": {"a": 7.434, "b": 9.533, "c": 4.981}, "sites": [["Ho", "8j", 0.157, 0.3557, 0], ["Fe", "4a", 0, 0, 0.25], ["C", "8j", 0.1619, 0.6289, 0], ["C", "8j", 0.166, 0.0779, 0]], "relaxed_in": "r²SCAN", "starting_structure": "a calculated one from the Materials Project"}, "values": {"log_moment_slope_with_log_volume": 3.4, "hydrostatic_bulk_modulus_GPa": 156}, "ground_state": {"method": "r²SCAN", "program": "our DFT code", "energy_above_hull_meV_per_atom": 0, "magnetic_order_without_4f_moments": "antiferromagnetic"}, "notes_on_the_results": {"notes": ["With 2% less and more volume (steps of 0.02 in ln V), and the shape and atoms relaxed, in the same magnetic order, the pressure changes by +3.26 and −2.97 GPa, which is a bulk modulus of 156 GPa. Each 1% of volume changes a by 0.20%, b by 0.50% and c by 0.30%.", "The integral of the spin density's size, which is 0.13 μB per atom, changes by −6.73% when squeezed and by +6.89% when stretched, so d ln m/d ln V is 3.40.", "The remaining notes are on the crystal's structure and ground state.", "DFT often gives a metal weak moments, outside its 4f shells, that the real one lacks, so this one's may not be real."]}, "run_times": {"this_property": ["Our DFT code, r²SCAN relaxation in a fixed cell, 9 runs (28 atoms, 288 k-points, spin-polarised): from 62 s (2 steps) to 2.6 min (3 steps) on 16 vCPUs (AMD EPYC), summing to 14 min."]}}